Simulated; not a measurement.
{"formula": "FePdAu2", "space_group": "P4/mmm", "property": "optical response and colour of a metal", "method": {"name": "r²SCAN", "program": "dft", "known_error": "In our tests on 21 metals, its reflectance near 633 nm missed the measured one by 4 percentage points in the median, but by 19 to 28 in copper, TiN and AuAl₂, and in an earlier test by 38 in VN."}, "notes": ["The spectrum is that of independent particles, without local fields or spin–orbit coupling. The free electrons' damping isn't calculated, but taken as 0.1 eV. The transitions between bands are smeared by 0.1 eV, and their lifetimes, which would smooth peaks and dips, are left out.", "A reflectance is a flat surface's at normal incidence, and the colour is that of its mirror reflection in daylight. They and ε are means over polarisations. The film is free-standing and has that mean ε, and the sunlight is AM1.5G. The sphere is far smaller than the wavelength, and a value for a range is a mean over photon energy. The dip is the lowest clear local minimum from 390 to 750 nm, and its place is only rough.", "r²SCAN puts the filled d bands of Au too high, so any transitions from them begin too low, in a true metal by some tenths of an eV. These are the figures of the magnetic order that is given, and can change much with that order. The plasma energy and colour can be far off if the moments are false.", "The lowest plasmon is taken as the first energy at which ε₁ rises through zero with an ε₂ under 2, or under 5 if that zero is sharp.", "The remaining notes are on the crystal's structure and ground state.", "r²SCAN puts the magnetic metals Cr, Fe and Co too low in energy beside many of their compounds, so one that has been made can seem unstable, most of all where that element is among its competing phases.", "r²SCAN can give a metal moments that are too large, or that the real one lacks, and can choose the wrong order."], "structure": {"cell": {"a": 2.856, "c": 7.658}, "sites": [["Fe", "1a", 0, 0, 0], ["Pd", "1b", 0, 0, 0.5], ["Au", "2h", 0.5, 0.5, 0.2389]], "relaxed_in": "r²SCAN", "starting_structure": "a calculated one from the Alexandria database"}, "values": {"unscreened_plasma_energy_of_free_electrons_eV": 6.07, "least_unscreened_plasma_energy_over_polarisations_eV": 5.74, "polarisation_of_plasmon_and_onset": "none, as they are those of the mean ε", "lowest_plasmon_eV": null, "interband_onset_eV": null, "reflectance_percent": {"450 nm": 61, "550 nm": 59, "633 nm": 61, "650 nm": 61}, "permittivity_at_633_nm": {"ε1": -6.4, "ε2": 19}, "dip_in_reflectance": {"wavelength_nm": 500, "reflectance_percent": 56}, "interband_ε2": {"0.5 eV": 46, "0.75 eV": 52, "1 eV": 43, "1.25 eV": 30, "1.5 eV": 22, "2 eV": 18, "3 eV": 12, "5 eV": 5.6}, "plasmonic_quality_−ε1/ε2_at_633_nm": 0.34, "colour_CIELAB": {"L*": 81, "a*": 2, "b*": -1, "C*": 3}, "sunlight_absorbed_by_an_opaque_piece_percent": 33, "daylight_through_a_10_nm_film_percent": 24, "width_of_hyperbolic_range_eV": 0.0, "absorption_of_a_small_sphere_in_water_um2_per_um3": {"400 to 700 nm": 16, "700 to 1350 nm": 4.4}, "mean_interband_ε2_from_800_to_2500_nm": 39}, "ground_state": {"method": "r²SCAN", "program": "dft", "energy_above_hull_meV_per_atom": 57, "magnetic_order": "ferromagnetic"}, "notes_on_the_results": {"notes": ["The free electrons' plasma energy is 6.07 eV (6.2 across c and 5.7 along c). The mean ε₁ first rises through zero at 8.49 eV, but with an ε₂ of 3.0 that is too damped to count as a plasmon. With such a loss a zero counts only if its width is under a fifth of its energy, and this one's width is more than that energy. The mean ε has no plasmon up to 24 eV.", "The mean ε₂ of the transitions between bands is already over 1 at 0.3 eV, the lowest energy that is looked at, so no onset is given.", "The absorption of a small sphere of it in water has no strong, clear peak between 0.5 and 5 eV, but rises to 87 μm² per μm³ by 5 eV. The sphere's plasmon needs ε₁ near −3.5 and a small ε₂.", "From 6.55 eV to 8 eV, the highest that is looked at, ε₁ is negative for one polarisation and positive for another. But to count as hyperbolic it has to be larger in size than ε₂ in both, and no such range is 0.05 eV wide. Within that stretch it comes nearest at 7.32 eV, where ε is −0.39 + 3.9i across c and 0.22 + 3.9i along c."]}, "run_times": {"this_property": ["r²SCAN single point with independent-particle optics (4 atoms, 3,468 k-points, 1,734-point k-mesh for the optics, 70 bands, k·p interpolation between the k-points, spin-polarised): 4.2 min on 4 vCPUs (Intel Xeon)."]}}